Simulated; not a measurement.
{"formula": "Mo2C", "space_group": "Pbcn", "property": "dilute substitutional solute", "of": {"solute": "Cr"}, "method": {"name": "r²SCAN supercell, relaxed in a fixed cell and corrected for its strain", "program": "dft", "known_error": "In pure non-magnetic metals, plain r²SCAN missed 22 measured heats of solution by 0.13 eV on average and up to 0.5, 32 changes of volume by 0.6 Å³ and up to 3.8, with transition metals' the worst, and 18 bindings with a vacancy by 0.07 eV and up to 0.2, and all three heats at saturation were 0.3 to 0.7 eV too high; no compound was checked."}, "notes": ["One atom of Cr took the place of one of Mo or C in a supercell of 48 atoms that repeats every 9.3 Å, and the atoms were relaxed in the fixed cell. Each of two unlike sites was calculated.", "No site between the atoms was calculated. Each relaxation kept its starting symmetry, so a lower form with less would have been missed. Zero-point motion and the entropy of vibrations are left out."], "structure": {"cell": {"a": 4.721, "b": 6.053, "c": 5.211}, "sites": [["Mo", "8d", 0.2456, 0.1223, 0.0797], ["C", "4c", 0, 0.3778, 0.25]], "relaxed_in": "r²SCAN", "starting_structure": "a calculated one from the Materials Project"}, "values": {"replaces": "Mo", "heat_of_solution_from_its_element_eV": 0.32, "chemical_potential_of_the_replaced_atom_for_that_heat_from_its_element_eV": -0.08, "heat_of_solution_at_saturation_eV": 0.32, "change_of_volume_Å3_per_solute_atom": -2.2, "solute_moment_μB": 1.9}, "ground_state": {"method": "r²SCAN", "program": "dft", "energy_above_hull_meV_per_atom": 0, "magnetic_order": "none"}, "notes_on_the_results": {"notes": ["Its heat of solution on Mo is 0.32 eV, counted from antiferromagnetic bcc Cr (space group Im-3m). That is for the growth of the host that favours the solute most, with a chemical potential, counted from the element at 0 K, of −0.08 eV for Mo, in equilibrium with solid MoC from the Materials Project. It would be 4.69 eV on C, in the growth that favours each. So those differences aren't site preferences. In a growth in which the host is poorest in Mo, the Cr prefers the site of Mo to that of C by 4.53 eV. In a growth in which the host is poorest in C, the Cr prefers the site of Mo to that of C by 4.29 eV. None of the compounds of Cr that were calculated would form first in that growth, so the heat at saturation is the same. The higher that is, the less dissolves. r²SCAN puts the magnetic metal Cr too low in energy beside many of its compounds, so a heat that is counted from it may be some tenths of an eV too high, above all where the solute loses its moment.", "Relaxing moves the nearest atoms: 3 C by 0.05 Å inwards on average. By the cell's stress and the host's bulk modulus, each atom of Cr would shrink the crystal by 2.2 Å³, or 18% of a mean atom's volume. The Cr has a moment of 1.95 μB. A real solute's may fluctuate or be screened, which this calculation can't show, and its size and heat depend on it. The cell has a net moment of 1.89 μB, along the solute's."]}, "run_times": {"this_property": ["Choice of a supercell: 1 s on 16 vCPUs (Intel Xeon).", "r²SCAN single point (12 atoms, 1,024 k-points): 49 s on 4 vCPUs (Intel Xeon Platinum 8259CL).", "r²SCAN single point, 6 runs: from 7 s (12 atoms, 1,024 k-points) to 6.1 min (48 atoms, 256 k-points, spin-polarised) on 16 vCPUs (AMD EPYC), summing to 11 min.", "r²SCAN relaxation in a fixed cell, 7 runs (48 atoms, 3×3×3 k-mesh): from 36 s (5 steps) to 1.8 min (spin-polarised, 6 steps) on 16 vCPUs (AMD EPYC), summing to 8.0 min.", "Together these used 5.2 vCPU-hours.", "Its runs, timed or not, include those on the perfect crystal, but not any shared ones behind its elements' energies and its competing phases."]}}